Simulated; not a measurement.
{"formula": "SrRh2F11", "space_group": "I4/mcm", "property": "surface energy and band edges", "of": {"face": "(1 1 0)", "terminations": ["F (out of Rh2F4), with RhF4 at 2.02 Å beneath it as cut", "4 F, with Rh2F3 (out of Rh2F4) at 1.34 Å and 4 F at 2.68 Å beneath it as cut"]}, "method": {"name": "r²SCAN on a slab, with HSE06 for the band edges that are marked so", "program": "dft", "known_error": "Magnets with a gap are untested, and on ten faces of other crystals ionisation energies were on average 0.8 eV too low in r²SCAN and 0.4 eV off in HSE06, and up to 1.7 and 1.1 too low."}, "notes": ["Those differ slightly, which adds to the error of any difference between the runs, and can by itself fail a check.", "The slab was started in the crystal's magnetic order, and no other was tried at the face.", "The band edges given are the crystal's own.", "The surface stress is rough: in our test on one face of a metal, it went from 0.8 to 1.9 N/m with the mesh and the thickness.", "The moments are sizes, for each element's outermost atoms, however deep those lie. Each is within a sphere whose radius is about 0.4 of its atom's shortest bond, so a change in that bond at the face changes the value by that alone.", "The cut isn't flat, but goes round some atoms.", "The cut breaks 6.0 Sr–F (2.49 to 2.54 Å) and 1.5 Rh–F (2.00 Å) bonds per nm², for the two new faces together.", "The slab's two sides differ, so its energy and stress are their means, and any pair of numbers is in the order of the terminations.", "The slab's atoms weren't shaken in DFT, so any distortion that orders the orbitals at the face may have been missed. In our tests with a U on six faces whose ions have a choice of orbitals, shaking lowered two surface energies, by 12 and 23%.", "The slab is bare and stoichiometric. A learned potential (PET-OMat) chose its cut and starting positions, from which r²SCAN relaxed it, with its middle held. A reconstruction may have been missed.", "The remaining notes are on the crystal's structure and ground state.", "r²SCAN can choose the wrong magnetic order, or give one to a crystal that really has none."], "caution": "Some of these results are doubtful; see the notes after them.", "structure": {"cell": {"a": 8.948, "c": 10.621}, "sites": [["Sr", "4a", 0, 0, 0.25], ["Rh", "8h", 0.1573, 0.6573, 0], ["F", "4d", 0, 0.5, 0], ["F", "8h", 0.3017, 0.8017, 0], ["F", "32m", 0.0551, 0.2339, 0.3746]], "relaxed_in": "r²SCAN", "starting_structure": "a calculated one from the Alexandria database", "slab": {"atoms": 84, "thickness_A": 19.0, "surface_cell": {"a": 8.26, "b": 8.26, "gamma": 100.0}}}, "values": {"mean_surface_energy_J_per_m2": 0.29, "ionisation_energy_eV": [7.45, 8.79], "electron_affinity_eV": [7.33, 8.68], "ionisation_energy_hse06_eV": [8.14, 9.12], "electron_affinity_hse06_eV": [7.61, 8.6], "work_function_eV": [7.4, 8.75], "mean_tensile_surface_stress_averaged_over_directions_N_per_m": 0.4, "outer_atoms_move_out_from_slab_middle_A": [{"F": -0.18}, {"F": -0.01}], "moment_within_spheres_of_topmost_atoms_μB": [{"Rh": 0.79}, {"Rh": 0.94}], "their_moment_within_spheres_in_the_crystal_μB": [{"Rh": 0.78}, {"Rh": 0.74}]}, "ground_state": {"method": "r²SCAN", "program": "dft", "energy_above_hull_meV_per_atom": 20, "magnetic_order": "ferromagnetic", "kind_of_order_is_decided_in_this_method": false}, "notes_on_the_results": {"notes": ["The slab has next to no gap. That may be because its faces have states of their own or charge passes between them, but also because its d or f electrons have filled other orbitals than in the crystal, so all its values are doubtful.", "HSE06 was run on a mesh that is coarse for a slab with no gap, so its band edges are less sure.", "HSE06 changes the step in potential across the face by 0.5 eV, far more than usual, so its band edges are less sure.", "Another cut of this face gives 0.34 J/m², as the mean of its two sides.", "The remaining notes are on the crystal's structure and ground state.", "The magnetic order is undecided, since no other order was obtained on this structure.", "A distortion to a lower symmetry shifts atoms by up to 0.06 Å, which is averaged out in the structure that is given.", "Without a U, the gap in r²SCAN of a compound with moments on an open d shell can be several times too narrow.", "The ground state leaves out spin–orbit coupling, which is strong on Rh, and can change or remove the moments, and with them the order and any gap."]}, "run_times": {"this_property": ["The learned potential PET-OMat, first guess at the structure, which DFT may not use (28 atoms): 14 s on 4 vCPUs (AMD EPYC).", "The learned potential PET-OMat, screening and relaxations of candidate slabs, 4 runs: from 2.6 min (at most 96 atoms, 1 face) to 11 min (at most 200 atoms, 7 faces) on 16 vCPUs (AMD EPYC), summing to 26 min.", "r²SCAN single point, 23 runs (spin-polarised): from 59 s (28 atoms, 80 k-points) to 44 min (84 atoms, 49 k-points, cell with vacuum) on 16 vCPUs, summing to 4.2 h.", "r²SCAN relaxation in a fixed cell, 12 runs (spin-polarised, cell with vacuum): from 2.2 min (56 atoms, 9 k-points, 8 steps) to 16 min (84 atoms, 6 k-points, 20 steps) on 16 vCPUs, summing to 93 min.", "HSE06 single point with band energies, 2 runs (28 atoms, 16 k-points, spin-polarised): 2.8 min (bands at 3 k-points) and 3.1 min (bands at 5 k-points) on 16 vCPUs (AMD EPYC).", "PBEsol+U single point, 2 runs (28 atoms, 2×2×2 k-mesh, spin-polarised): 40 s to 4.0 min each on 4 vCPUs (AMD EPYC).", "PBEsol+U search for the lowest filling of the orbitals (28 atoms, 2×2×2 k-mesh, spin-polarised, light settings): 18 min on 4 vCPUs (AMD EPYC).", "PBEsol+U single point, 3 runs (28 atoms, 2×2×2 k-mesh, spin-polarised): 15 to 52 s each on 4 vCPUs (AMD EPYC), summing to 86 s.", "HSE06 single point with band energies (28 atoms, 16 k-points, bands at 3 k-points, spin-polarised): 5.0 min on 16 vCPUs (AMD EPYC).", "r²SCAN single point with band energies (28 atoms, 16 k-points, bands at 1 k-point, spin-polarised): 55 s on 4 vCPUs (Intel Xeon).", "r²SCAN single point with band energies, 3 runs (spin-polarised): from 34 s (28 atoms, 4×4×4 k-mesh, bands at 1 k-point) to 26 min (84 atoms, 49 k-points, bands at 13 k-points, cell with vacuum) on 16 vCPUs, summing to 34 min.", "HSE06 single point, 3 runs (56 atoms, 9 k-points, spin-polarised, cell with vacuum): 11 to 14 min each on 16 vCPUs, summing to 37 min.", "HSE06 single point, with its SCF unconverged (84 atoms, 6 k-points, spin-polarised, cell with vacuum): 26 min on 32 vCPUs (Intel Xeon).", "HSE06 single point, unfinished (84 atoms, 6 k-points, spin-polarised, cell with vacuum): 10 h on 32 vCPUs (Intel Xeon).", "Together these used 456 vCPU-hours.", "These runs were for 4 cuts of its faces together."]}}